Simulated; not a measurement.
{"formula": "Zr8Ti", "space_group": "I4/mmm", "property": "optical response and colour of a metal", "method": {"name": "r²SCAN", "program": "dft", "known_error": "In our tests on 21 metals, its reflectance near 633 nm missed the measured one by 4 percentage points in the median, but by 19 to 28 in copper, TiN and AuAl₂, and in an earlier test by 38 in VN."}, "notes": ["The spectrum is that of independent particles, without local fields or spin–orbit coupling. The free electrons' damping isn't calculated, but taken as 0.1 eV. The transitions between bands are smeared by 0.1 eV, and their lifetimes, which would smooth peaks and dips, are left out.", "A reflectance is a flat surface's at normal incidence, and the colour is that of its mirror reflection in daylight. They and ε are means over polarisations. The film is free-standing and has that mean ε, and the sunlight is AM1.5G. The sphere is far smaller than the wavelength, and a value for a range is a mean over photon energy. The dip is the lowest clear local minimum from 390 to 750 nm, and its place is only rough.", "The lowest plasmon is taken as the first energy at which ε₁ rises through zero with an ε₂ under 2, or under 5 if that zero is sharp. The strongest peak of energy loss can lie far higher. Over 8 eV ε₁ often grazes zero, so the plasmon can be many eV wide, and another zero could have counted. Its energy hasn't been tested against measurement."], "values": {"unscreened_plasma_energy_of_free_electrons_eV": 4.97, "polarisation_of_plasmon_and_onset": "none, as they are those of the mean ε", "lowest_plasmon_eV": 9.92, "interband_onset_eV": null, "reflectance_percent": {"450 nm": 53, "550 nm": 54, "633 nm": 60, "650 nm": 61}, "permittivity_at_633_nm": {"ε1": -6.2, "ε2": 18}, "dip_in_reflectance": {"wavelength_nm": 480, "reflectance_percent": 52}, "interband_ε2": {"0.5 eV": 42, "0.75 eV": 35, "1 eV": 31, "1.25 eV": 31, "1.5 eV": 26, "2 eV": 17, "3 eV": 16, "5 eV": 7.5}, "plasmonic_quality_−ε1/ε2_at_633_nm": 0.35, "colour_CIELAB": {"L*": 79, "a*": 3, "b*": 3, "C*": 4}, "sunlight_absorbed_by_an_opaque_piece_percent": 36, "daylight_through_a_10_nm_film_percent": 26, "width_of_hyperbolic_range_eV": 0.0, "absorption_of_a_small_sphere_in_water_um2_per_um3": {"400 to 700 nm": 15, "700 to 1350 nm": 4.7}, "mean_interband_ε2_from_800_to_2500_nm": 33}, "structure": {"cell": {"a": 9.546, "c": 4.472}, "sites": [["Zr", "8h", 0.3376, 0.3376, 0], ["Zr", "8i", 0.3308, 0, 0], ["Ti", "2a", 0, 0, 0]], "relaxed_in": "r²SCAN", "starting_structure": "a calculated one from the Alexandria database"}, "ground_state": {"method": "r²SCAN", "program": "dft", "energy_above_hull_meV_per_atom": 85, "magnetic_order": "none"}, "notes_on_the_results": {"notes": ["The mean ε₁ first rises through zero at 8.16 eV, but with an ε₂ of 2.3 that is too damped to count as a plasmon. With such a loss a zero counts only if its width is under a fifth of its energy, and this one's width is 5.27 eV. The lowest zero that is sharp, or has little loss, is the plasmon at 9.92 eV.", "The mean ε₂ of the transitions between bands is already over 1 at 0.3 eV, the lowest energy that is looked at, so no onset is given. A clear window, in which it stays under 1 just above the plasmon, is looked for only where the plasmon lies under 5 eV.", "The absorption of a small sphere of it in water has no strong, clear peak between 0.5 and 5 eV, but rises to 62 μm² per μm³ by 5 eV. The sphere's plasmon needs ε₁ near −3.5 and a small ε₂."]}, "run_times": {"this_property": ["r²SCAN single point with independent-particle optics (9 atoms, 320 k-points, 80-point k-mesh for the optics, 161 bands, k·p interpolation between the k-points): 79 s on 4 vCPUs (AMD EPYC)."]}}